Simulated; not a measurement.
{"formula": "ScCuGe", "space_group": "P-62m", "property": "Bader charges", "method": {"name": "r²SCAN, with Bader's analysis of the density", "program": "our DFT code", "known_error": "In our tests on over 100 crystals, our DFT code's and VASP's mean charges of an element differed by 0.01 e in the median, and by about 0.3 e at most, in perchlorates, where our DFT code's match a calculation with all the electrons."}, "notes": ["Sites are numbered by element in the order of the structure's list, and are given only where an element's atoms differ by 0.05 e or more.", "A Bader charge is not an oxidation state: in a salt it's usually smaller, and in an alloy it also counts how the atoms share the space.", "Our own script averages the atoms' charges, and gives any maximum of the density on a bond between two like atoms of a non-metal or metalloid to those atoms.", "Electrons between the atoms, as in an electride, count as an atom's unless the density has a maximum there."], "values": {"mean_charges_e": {"Sc": 1.55, "Cu": -0.29, "Ge": -1.26}, "charges_of_unlike_sites_e": {"Ge1": -0.94, "Ge2": -1.42}, "mean_basin_volumes_Å3": {"Sc": 11.2, "Cu": 15.0, "Ge": 22.1}}, "structure": {"cell": {"a": 6.498, "c": 3.962}, "sites": [["Sc", "3f", 0.4279, 0, 0], ["Cu", "3g", 0.7573, 0, 0.5], ["Ge", "1a", 0, 0, 0], ["Ge", "2d", "1/3", "2/3", 0.5]], "relaxed_in": "r²SCAN", "starting_structure": "a calculated one from the Materials Project"}, "ground_state": {"method": "r²SCAN", "program": "our DFT code", "energy_above_hull_meV_per_atom": 0, "magnetic_order": "none"}, "run_times": {"this_property": ["Our DFT code, r²SCAN single point with Bader charges (9 atoms, 832 k-points): 31 s on 4 vCPUs (AMD EPYC)."]}}